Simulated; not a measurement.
{"material": "amorphous Al₄₆B₃₀Si₂₄ oxynitride with 36% N", "family": "silicate glasses and oxynitrides", "design": {"base": "Al", "second": "Si", "second_percent": 24, "third": "B", "third_percent": 30, "fourth": null, "fourth_percent": 0, "nitrogen": 36}, "nominal_atomic_percent": {"Al": 19.39, "B": 12.64, "N": 20.83, "O": 37.03, "Si": 10.11}, "method": "The learned potential PET-MAD-S 1.6 cooled 6 melts of about 101 atoms (starting temperature 3600 to 4300 K) at 100 to 120 K/ps, with its pressure corrected to DFT's, to 45% of their starting temperature, and then to 300 K in a few ps. r²SCAN+rVV10 then relaxed each glass's atoms and volume at 0 K. Springs kept the hot anions from pairing. So fast a quench leaves more disorder than a real glass has, and the composition may really crystallise or unmix. VASP then calculated the cells in r²SCAN+rVV10 at one k-point, without spin. A cell counts as relaxed if no force is over 0.15 eV/Å. A learned potential proposes how the ions follow a strain or a field, and directions in which it slides are pinned. That can leave one cell's modulus a fifth too high. The moduli are Voigt's averages, an upper bound. Neighbours are counted within 1.32 times the cation's usual distance to its three nearest anions, and their means are over the cations. The mean bond length averages each kind of bond's median. The formation energy is from the elements' crystals and molecules, whose runs had their own cutoff and k-meshes, with no correction. The electrons' responses are plain r²SCAN's. The spectrum is of independent electrons on a finer mesh, with the empty bands raised by HSE06's shift. Tauc's line is fitted where α is 30,000 to 200,000 per cm, and no gap is given where it ends well below the cells' lowest transitions. The index is at 633 nm, from ε∞ in a finite field, with that spectrum's dispersion.", "check_against_measurements": {"summary": "Against measurements on dense films and bulk glasses of oxides and oxynitrides, this method's mean error, and its root-mean-square error in a change, were: density 1% low and 5% (45 cases); Young's modulus 18% low and 21% (29 cases); index 1% high and 3% (34 cases); dielectric constant κ 3% low and 37% (76 cases); Tauc gap 13% low and 23% (31 cases, and 1 with no value). Over amorphous materials of all sorts, they were 1% high and 2% for 50 bond lengths, and 1% high and 13% for 53 coordination numbers. No formation energy or thermal conductivity was compared.", "properties": {"density": {"bar": "met", "least_change_taken_as_resolved": "12%"}, "Young's modulus": {"bar": "missed, with an error in a change of 21% (23% among films), against a bar of 11% and 64% for predicting no change", "least_change_taken_as_resolved": "26%"}, "refractive index": {"bar": "missed, with an error in a change of 4.1% among films, against a bar of 3.5% and 19% for predicting no change", "least_change_taken_as_resolved": "7%"}, "dielectric constant κ": {"bar": "missed, with an error in a change of 37% (45% among films), against a bar of 15% and 90% for predicting no change", "least_change_taken_as_resolved": "57%"}, "Tauc gap": {"bar": "missed, with an error in a change of 23%, against a bar of 9% and 39% for predicting no change", "least_change_taken_as_resolved": "26%"}, "mean bond length": {"bar": "missed, with an error in a change of 2.7% among films, against a bar of 2% and 22% for predicting no change", "least_change_taken_as_resolved": "4%"}, "mean coordination number": {"bar": "missed, with an error in a change of 13% (15% among films), against a bar of 10% and 69% for predicting no change", "least_change_taken_as_resolved": "17%"}}}, "caution": "Some of these results are doubtful; see the notes after them.", "density_g_per_cm3": {"mean": 2.698, "standard_error": 0.052, "cells": 6}, "youngs_modulus_gpa": {"mean": 132.836, "standard_error": 9.737, "cells": 6}, "refractive_index": {"mean": 1.725, "standard_error": 0.01, "cells": 4}, "static_dielectric_constant": {"mean": 6.638, "standard_error": 0.092, "cells": 4}, "tauc_gap_ev": {"mean": 5.155, "standard_error": 0.124, "cells": 4}, "mean_coordination": {"mean": 3.855, "standard_error": 0.036, "cells": 6}, "mean_bond_length_angstrom": {"mean": 1.701, "standard_error": 0.002, "cells": 6}, "formation_energy_ev_per_atom": {"mean": -2.226, "standard_error": 0.009, "cells": 6}, "reuss_lower_bound_on_youngs_modulus_gpa": 112.048, "neighbours": {"Al": {"N": {"number": 1.61, "median_distance_angstrom": 1.887}, "O": {"number": 2.746, "median_distance_angstrom": 1.809}}, "B": {"N": {"number": 1.658, "median_distance_angstrom": 1.442}, "O": {"number": 1.289, "median_distance_angstrom": 1.393}}, "N": {"Al": {"number": 1.508, "median_distance_angstrom": 1.887}, "B": {"number": 1.0, "median_distance_angstrom": 1.442}, "Si": {"number": 0.77, "median_distance_angstrom": 1.718}}, "O": {"Al": {"number": 1.446, "median_distance_angstrom": 1.809}, "B": {"number": 0.438, "median_distance_angstrom": 1.393}, "Si": {"number": 0.661, "median_distance_angstrom": 1.639}}, "Si": {"N": {"number": 1.59, "median_distance_angstrom": 1.718}, "O": {"number": 2.426, "median_distance_angstrom": 1.639}}}, "spectrum": {"note": "Near and below the gap it includes the defect states that so fast a quench leaves.", "photon_energy_ev": [4.2, 4.7, 5.2, 5.7, 6.2, 6.7, 7.2, 7.7, 8.2], "epsilon_2": [0.001, 0.019, 0.048, 0.137, 0.32, 0.586, 1.094, 1.531, 1.865]}, "notes_on_the_results": {"known_limit": "Over the 6 cells of amorphous Al₄₆B₃₀Si₂₄ oxynitride with 36% N, 8 of the 76 B atoms have only two neighbours. The learned potential's fast quench often leaves such atoms, so boron's coordination here, and the properties that depend on it, needn't be a real glass's.", "remarks": ["HSE06's highest filled and lowest empty levels at Γ, which may be a defect's, lie 4.67, 4.67, 3.99, 4.32 eV apart in the cells. It puts the six levels on each side of the gap 0.94 eV further apart, on average, than r²SCAN does.", "Tauc's line is fitted to the cells' mean r²SCAN spectrum of independent electrons, raised by that much, where α is 30,000 to 200,000 cm⁻¹. α first reaches 10,000 cm⁻¹ at 5.40 eV and 100,000 cm⁻¹ at 6.75 eV.", "The cells' own indices are 1.751, 1.717, 1.727, 1.705, and those cells' mean density is 2.631 g/cm³."]}, "run_times": ["melt and quench on the learned potential PET-MAD-S 1.6 (with VASP's single points, to correct its pressure), 6 runs (97 to 102 atoms): 7,514 to 8,018 s each on 4 vCPUs (AMD EPYC).", "r²SCAN+rVV10 relaxation in VASP, 6 runs (97 to 102 atoms): 140 to 540 s each on 16 vCPUs (AMD EPYC).", "r²SCAN response to a field in VASP, 4 runs (100 to 102 atoms): 583 to 1,070 s each on 16 vCPUs (AMD EPYC, Intel Xeon).", "r²SCAN+rVV10 force constants in VASP, 4 runs (100 to 102 atoms): 347 to 614 s each on 16 vCPUs (AMD EPYC, Intel Xeon).", "r²SCAN+rVV10 elastic constants in VASP, 6 runs (97 to 102 atoms): 541 to 1,035 s each on 16 vCPUs (AMD EPYC, Intel Xeon).", "HSE06 levels in VASP, 4 runs (100 to 102 atoms): 114 to 140 s each on 16 vCPUs (AMD EPYC).", "r²SCAN optical spectrum in VASP, 4 runs (100 to 102 atoms): 359 to 629 s each on 16 vCPUs (AMD EPYC)."]}